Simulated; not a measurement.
{"formula": "Au", "space_group": "Fm-3m", "property": "the elastic constants, and the bulk, shear and Young's moduli", "method": {"name": "small strains, starting from the crystal as relaxed in revTPSS", "program": "VASP 6.6.1", "run_in": "revTPSS", "as_run": ["VASP strained the relaxed crystal, in revTPSS."], "in_general": "The cell is strained slightly along each independent direction, its atoms are relaxed, and the elastic constants are read from the stresses, in the ground state's own method and magnetic order. The moduli are Hill's means for a dense polycrystal at 0 K. They say how a perfect crystal gives at first, and nothing of when it yields or breaks. Our DFT code, VASP or ABINIT gives the forces and stresses, and our own scripts fit the constants to them. Outside our DFT code they also relax the atoms, and they correct VASP's stress for its cutoff."}, "notes": ["VASP strained the relaxed crystal, in revTPSS."], "structure": {"cell": {"a": 4.082}, "sites": [["Au", "4a", 0, 0, 0]], "relaxed_in": "revTPSS", "starting_structure": "a measured one from the Crystallography Open Database"}, "values": {"bulk_modulus_in_GPa": 177, "shear_modulus_in_GPa": 30, "Young's_modulus_in_GPa": 86}, "notes_on_the_results": {"notes": ["Elastic constants in GPa (atoms relaxed under strains of about 2%): C₁₁ = 199, C₁₂ = 166, C₄₄ = 45.7.", "A polycrystal, by Hill's mean: bulk modulus 177 GPa, shear modulus 30.2 GPa, Young's modulus 85.8 GPa, Poisson's ratio 0.42."]}, "run_times": {"this_calculation": ["The learned potential PET-OMat, finite-difference Hessian to precondition DFT's relaxation, 2 runs (1 atom): 1 s each on 4 vCPUs (AMD EPYC).", "VASP, revTPSS relaxation in a fixed cell for the elastic constants, 2 runs (1 atom, 28×28×28 k-mesh, 1 step): 2.3 min each on 16 vCPUs (AMD EPYC).", "Together these used 73 vCPU-minutes."]}}